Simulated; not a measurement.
{"formula": "Ti4Fe2O", "space_group": "Fd-3m", "property": "magnetic ground state among collinear orders", "method": {"name": "r²SCAN", "program": "dft", "known_error": "On metals of V to Ni other than oxides and halides in our tests, it told rightly whether a magnet has a net moment or is an antiferromagnet in 82 of 96, made strong magnets' net moments 14% too large on average, and gave moments to 13 of 22 that have no magnetic order. Its competing phases and elements may have used one too. Put on one zero, their energies agreed within 0.13 meV per atom in nine of ten, but about one magnetic run in fifty ended in another state."}, "notes": ["The moments are spins alone, and a site's is that within a sphere whose radius is about 0.4 of its atom's shortest bond.", "A label such as Ti1 counts that element's sites, in the structure's order.", "Moments that are too large can reverse the polarisation's sign, as they do in iron.", "In our tests r²SCAN made most magnetic metals' net moments too large, a few by over half. A weak moment can be several times too large, and even a large one may not be real."], "caution": "Some of these results are doubtful; see the notes after them.", "structure": {"origin_choice": 2, "cell": {"a": 11.317}, "sites": [["Ti", "16c", 0, 0, 0], ["Ti", "48f", 0.438, 0.125, 0.125], ["Fe", "32e", 0.2087, 0.2087, 0.2087], ["O", "16d", 0.5, 0.5, 0.5]], "relaxed_in": "r²SCAN", "starting_structure": "a measured one from the Crystallography Open Database"}, "values": {"magnetic_order": "ferrimagnetic", "kind_of_order_is_decided_in_this_method": true, "net_moment_μB_per_formula_unit": 1.42, "magnetisation_T": 0.18, "site_moments_μB": {"Ti1": -0.54, "Ti2": -0.32, "Fe": 2.0}, "spin_polarisation_at_fermi_level_percent": -6, "list_of_orders": [{"order": "parallel spins on Fe with Ti1 opposed", "energy_meV_per_magnetic_atom": 0}, {"order": "spins opposed in none of the Fe–Fe pairs at 2.68 Å and half at 4.11 Å", "energy_meV_per_magnetic_atom": 37}, {"order": "spins opposed in none of the Fe–Fe pairs at 2.68 Å and all at 4.11 Å", "energy_meV_per_magnetic_atom": 58}, {"order": "spins opposed in half of the Fe–Fe pairs at 2.68 Å and 1/4 at 4.11 Å", "energy_meV_per_magnetic_atom": 88}]}, "ground_state": {"method": "r²SCAN", "program": "dft", "energy_above_hull_meV_per_atom": 25}, "notes_on_the_results": {"notes": ["By their coarse meshes of k-points, the list's energies can be several meV off.", "The polarisation is averaged over about 0.1 eV, and is negative since it favours the minority spin.", "The pairs that O bridges at over 140° are Ti–O–Ti at 4.24 Å (180°), all parallel.", "This is the lowest state found from 17 collinear starts. The list's distances and energies, per Fe, are from rougher runs with fewer k-points, on the structure relaxed from parallel spins. With the two compared states relaxed and with the full k-points, the best other state whose large spins aren't parallel lies 30 meV per Fe higher. The list leaves out further states, from +93 up."]}}